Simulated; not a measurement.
{"formula": "LaFeAs2", "space_group": "Pmma", "property": "altermagnetism and spin splitting", "method": {"name": "r²SCAN", "program": "dft", "known_error": "Its classing of a given order agreed with a second analysis for all 137 antiferromagnets in our tests, so it is as sure as the calculated order and structure."}, "notes": ["These values belong to the calculated collinear order, which may well not be the real one, and another order would have others.", "The remaining notes are on the crystal's structure and ground state.", "r²SCAN puts the magnetic metals Cr, Fe and Co too low in energy beside many of their compounds, so one that has been made can seem unstable, most of all where that element is among its competing phases.", "r²SCAN can give a metal moments that are too large, or that the real one lacks, and can choose the wrong order."], "caution": "The crystal's structure or ground state is in some doubt; see the notes after the results.", "structure": {"cell": {"a": 5.614, "b": 5.675, "c": 10.624}, "sites": [["La", "2e", 0.25, 0, 0.2664], ["La", "2f", 0.25, 0.5, 0.7209], ["Fe", "4g", 0, 0.2749, 0], ["As", "2e", 0.25, 0, 0.8688], ["As", "2f", 0.25, 0.5, 0.1545], ["As", "4h", 0, 0.2282, 0.5]], "relaxed_in": "r²SCAN", "starting_structure": "a guess, made by putting other elements into a known structure and scaling its cell"}, "values": {"is_altermagnet": false, "largest_spin_moment_within_a_sphere_μB": 2.96}, "ground_state": {"method": "r²SCAN", "program": "dft", "energy_above_hull_meV_per_atom": 40, "magnetic_order": "antiferromagnetic"}, "notes_on_the_results": {"notes": ["In the calculated order, spins are parallel out to 2.81 Å, and opposed in all of the Fe–Fe pairs at 3.12 Å and in none at 3.80 Å. The real crystal's pattern can be another.", "It isn't an altermagnet, since a translation takes one spin's atoms to the other's, which makes the two spins' bands the same at every k-point. None of the orders that were searched is one.", "The remaining notes are on the crystal's structure and ground state.", "The crystal's relaxation began in space group P4/nmm with 8 atoms in the primitive cell, and didn't keep that symmetry.", "Against the structure on which the magnetic orders were first compared, the lowest one's relaxation strains the crystal by up to 2.0% and shifts atoms by up to 0.18 Å."]}}